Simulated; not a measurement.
{"formula": "Cs2NaTlF6", "space_group": "Fm-3m", "property": "Seebeck coefficient against doping and temperature", "of": {"carriers": "holes"}, "method": {"name": "Boltzmann equation at a constant relaxation time, on r²SCAN's bands with spin–orbit coupling", "program": "The DFT code and BoltzTraP2 26.3.1", "known_error": "In our only tests with gaps over 1 eV in r²SCAN, on three oxides and TiCoSb, whose gaps reach 2.2 eV, it fell short of all 14 measured coefficients, typically by a third."}, "notes": ["BoltzTraP2 interpolated the bands from 36 k-points that symmetry leaves distinct, and misses further points near the edges by about 1 meV.", "Each mass is that of one parabolic band with as many holes and the same conductivity or Seebeck coefficient.", "While one sign of carrier conducts, the coefficient depends on how the relaxation time changes with energy, and not on its length. The second set of values has scattering in proportion to the density of states, which in doped crystals missed measurements by more, nearly always falling short, and sometimes had the wrong sign.", "Doping only moves the Fermi level in the static crystal's bands, which is crude at 10²¹ per cm³. Phonon drag and polarons are left out, and whether the crystal can be so doped or so heated isn't calculated.", "The remaining notes are on the crystal's structure and ground state.", "The gap of a halide in r²SCAN is typically 25 to 35% too narrow, by our tests."], "caution": "Some of these results are doubtful; see the notes after them.", "values": {"net_doping_per_cm3": [1e+18, 1e+19, 1e+20, 1e+21], "seebeck_coefficient_microvolt_per_K": {"300 K": [858, 660, 461, 263], "600 K": [904, 706, 507, 308], "900 K": [917, 719, 520, 320]}, "seebeck_coefficient_with_scattering_by_density_of_states_microvolt_per_K": {"300 K": [932, 734, 536, 342], "600 K": [958, 760, 561, 360], "900 K": [948, 750, 551, 349]}, "conductivity_over_relaxation_time_1e18_per_ohm_m_s": {"300 K": [0.002, 0.02, 0.2, 2.0], "600 K": [0.0018, 0.018, 0.18, 1.8], "900 K": [0.0017, 0.017, 0.17, 1.7]}, "fermi_level_below_the_valence_band_top_eV": {"300 K": [-0.21, -0.15, -0.09, -0.03], "600 K": [-0.46, -0.34, -0.22, -0.09], "900 K": [-0.71, -0.53, -0.35, -0.17]}, "conductivity_mass_in_electron_masses": {"300 K": [14, 14, 14, 14], "600 K": [16, 16, 16, 16], "900 K": [16, 16, 16, 16]}, "seebeck_mass_in_electron_masses": {"300 K": [17, 17, 17, 16], "600 K": [12, 12, 12, 12], "900 K": [8.9, 8.9, 8.8, 8.6]}, "highest_power_factor_over_relaxation_time_1e10_W_per_m_K2_s": {"300 K": 14, "600 K": 17, "900 K": 18}, "doping_at_that_power_factor_per_cm3": {"300 K": 1e+21, "600 K": 1e+21, "900 K": 1e+21}, "seebeck_coefficient_at_that_power_factor_microvolt_per_K": {"300 K": 263, "600 K": 308, "900 K": 320}, "gap_of_these_bands_eV": 4.37}, "structure": {"cell": {"a": 8.99}, "sites": [["Cs", "8c", 0.25, 0.25, 0.25], ["Na", "4a", 0, 0, 0], ["Tl", "4b", 0.5, 0.5, 0.5], ["F", "24e", 0.2576, 0, 0]], "relaxed_in": "r²SCAN", "starting_structure": "a calculated one from the Materials Project"}, "ground_state": {"method": "r²SCAN", "program": "dft", "energy_above_hull_meV_per_atom": 0, "magnetic_order": "none"}, "notes_on_the_results": {"notes": ["The holes are so heavy that they may hop rather than move in bands, which the calculation assumes.", "The bands have a gap of 4.37 eV, against a gap of 4.39 eV without spin–orbit coupling.", "Within 0.3 eV of their top, the valence bands have maxima at Γ (one valley, shared by 2 bands).", "The highest power factor is sought among the dopings of 10¹⁷ to 10²¹ per cm³ that give the coefficient the carriers' own sign, and leave the Fermi level within 0.5 eV of the gap. At 300, 600 and 900 K it is still rising at one of those limits."]}, "run_times": {"this_property": ["r²SCAN+SOC single point with band energies, 2 runs (10 atoms, 4×4×4 k-mesh): 7 s (bands at 16 k-points) and 9 s (bands at 48 k-points) on 16 vCPUs (AMD EPYC).", "BoltzTraP2, band interpolation and Boltzmann transport (10 atoms, 15 bands, 36 irreducible k-points): 9 s on 4 vCPUs (AMD EPYC).", "BoltzTraP2, band interpolation and search for valleys (10 atoms, 15 bands, 36 irreducible k-points): 3 s on 4 vCPUs (AMD EPYC).", "Together these used 5.1 vCPU-minutes."]}}